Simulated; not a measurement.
{"property": "how strain changes a hop's barrier", "host": "fcc Pt", "formula": "Pt", "defect": "Mo on a site of Pt paired with a vacancy of Pt", "symbol": "Mo_Pt–v_Pt", "method": "Plane-wave PAW DFT, in a supercell of 108 sites with 4×4×4 k-points, Methfessel–Paxton smearing of 0.2 eV and the defect's own symmetry, at 0 K and without vibrations, dispersion or spin–orbit coupling. The starts are the lowest form and the highest saddle of the lowest path for long-range travel that a search with elastic bands had found in r²SCAN, without strain and with an older build. That path keeps the vacancy within 4.0 Å of the guest. PBEsol relaxed the atoms to 0.005 eV/Å without strain, and to 0.01 at each strain of the series. The saddle, to twice those forces, came from a minimum-mode search on 2×2×2 k-points that tested its curvature and order once but not its ends, and was mostly followed by relaxations across that mode and our own Newton steps along it. r²SCAN and RPBE each moved the atoms again, without strain. Each method has its own lattice and elastic constants, and its cutoff's middle is 390 eV in PBEsol, 570 eV in r²SCAN and 390 eV in RPBE. Each relaxed cell was searched for lower electronic states of that symmetry. A strained one starts from the unstrained structure and magnetic order, so another form may come lower under strain. Dipoles come from the stress less the perfect supercell's, averaged over the defect's own symmetry.", "known_error": "This kind missed its check against measurements. The main methods missed five measured migration volumes, all small and four of them in metals, by 93% of their mean size on average, and one in its sign. PBEsol came within 15% on average of ten activation volumes of diffusion in Cu, Ag, Au and Al, but those are mostly the vacancy's formation. Five interstitials' anisotropies at rest in bcc metals came within 4% on average, though four were measured only as one range. No compound or saddle's anisotropy was checked. The k-mesh suits the barrier and the migration volume, in which its error mostly cancels, but is coarse for each state's own relaxation volume and dipole. ", "definitions": "Strain and stress are positive in tension. The conventional cell's a lies along x and its b in the plane of x and y, and tensors are listed as xx, yy, zz, yz, xz and xy. The elastic dipole is minus the formation energy's slope in the strain, with the atoms' chemical potentials fixed. The relaxation volume is that energy's slope in the pressure, where 1 Å³ is 6.24 meV/GPa. It's the crystal's change of volume at a fixed number of sites. An atom's listed neighbours are only its nearest, and may leave out bonds that are over about a tenth longer. So these volumes and the series leave out the new site that a vacancy's atom may take elsewhere, which its formation volume and enthalpy would include. The barrier is the saddle's energy over the lowest form's, which needn't lie beside it, and leaves out the defect's formation. The migration dipole is the saddle's less the mean over the lowest form's orientations, and a positive migration volume means that pressure raises the barrier. Under biaxial strain the crystal is a film on the named plane with a free face, and under uniaxial stress a bar along the named direction with free sides, both by linear elasticity. Slopes are for the printed orientation under each equivalent plane or direction. The series takes at each sign the one that lowers the energy most, as if the defect could turn, and does so for the form and the saddle separately, so it gives the easiest copy of this hop, which needn't be enough for long-range travel. The barrier's slopes hold only while a strain splits the lowest form's orientations by less than kT.", "notes": ["r²SCAN has no value for the lowest form, since the perfect supercell fell into another electronic state.", "r²SCAN has no value for the saddle, since the perfect supercell fell into another electronic state.", "In PBEsol the search for lower electronic states lowered the saddle by 0.06 eV, and the values are for that lower state.", "The test that the saddle is of first order didn't settle."], "host_crystal": {"space_group": "Fm-3m", "a_b_c_Å": {"PBEsol": [3.918, 3.918, 3.918], "r²SCAN": [3.94, 3.94, 3.94], "RPBE": [3.992, 3.992, 3.992]}, "volume_per_atom_Å3": {"PBEsol": 15.03, "r²SCAN": 15.29, "RPBE": 15.91}, "bulk_modulus_GPa": {"PBEsol": 288, "r²SCAN": 272, "RPBE": 231}, "elastic_constants_in_PBEsol_GPa": {"C11": 359, "C12": 253, "C44": 76}}, "lowest_form": {"structure_in_PBEsol": {"point_group_within_0.04_Å": "4mm", "in_words": "One Mo has 12 Pt at 2.71 to 2.74 Å, and lies on a site of Pt, which in the perfect crystal has 12 neighbours at a mean 2.77 Å. A site of Pt, which in the perfect crystal has 12 neighbours at a mean 2.77 Å, is empty, with 12 Pt at 2.69 to 2.71 Å from its middle.", "nearest_atoms_Å": ["Mo 1.95 0.00 0.00", "Pt -3.85 1.91 0.00", "Pt -3.85 0.00 1.91", "Pt -1.94 1.91 1.91", "Pt -3.85 -1.91 0.00", "Pt -1.94 -1.91 1.91", "Pt -3.85 0.00 -1.91", "Pt -1.94 1.91 -1.91", "Pt -1.94 -1.91 -1.91", "Pt -0.01 1.88 0.00", "Pt -0.01 0.00 1.88", "Pt -0.01 -1.88 0.00", "Pt -0.01 0.00 -1.88", "Pt 1.95 1.92 1.92", "Pt 1.95 -1.92 1.92", "Pt 1.95 1.92 -1.92", "Pt 1.95 -1.92 -1.92", "Pt 3.90 1.93 0.00", "Pt 3.90 0.00 1.93", "Pt 3.90 -1.93 0.00"]}, "Bader_charges_and_volumes_in_PBEsol": "Mo +1.26 e and 11.7 Å³", "elastic_dipole_eV": {"PBEsol": [-13.2, -12.4, -12.4, 0.0, 0.0, 0.0], "RPBE": [-11.4, -10.6, -10.6, 0.0, 0.0, 0.0]}, "relaxation_volume_Å3": {"PBEsol": -7.0, "RPBE": -7.6}}, "saddle": {"structure_in_PBEsol": {"point_group_within_0.04_Å": "mmm", "in_words": "One Mo lies between the sites, with 4 Pt at 2.51 Å. A site of Pt, which in the perfect crystal has 12 neighbours at a mean 2.77 Å, is empty, with 11 Pt at 2.55 to 2.87 Å from its middle. A second has the same distances. The largest moments, in μB, are 0.85 on Mo.", "nearest_atoms_Å": ["Mo 0.00 0.00 0.00", "Pt 0.96 -0.96 2.11", "Pt -0.96 0.96 2.11", "Pt 0.96 -0.96 -2.11", "Pt -0.96 0.96 -2.11", "Pt -2.76 0.85 0.00", "Pt -0.85 2.76 0.00", "Pt 2.76 -0.85 0.00", "Pt 0.85 -2.76 0.00", "Pt 2.87 2.87 0.00", "Pt -2.87 -2.87 0.00", "Pt -2.88 -0.98 1.96", "Pt 0.98 2.88 1.96", "Pt 2.88 0.98 1.96", "Pt -0.98 -2.88 1.96", "Pt -2.88 -0.98 -1.96", "Pt 0.98 2.88 -1.96", "Pt 2.88 0.98 -1.96", "Pt -0.98 -2.88 -1.96"]}, "change_in_the_cell's_moment_μB": {"PBEsol": 0.9, "RPBE": 1.0}, "guest's_moment_μB": {"PBEsol": 0.8, "RPBE": 1.1}, "Bader_charges_and_volumes_in_PBEsol": "Mo +1.25 e and 14.2 Å³", "elastic_dipole_eV": {"PBEsol": [-10.0, -10.0, 0.6, 0.0, 0.0, 1.4], "RPBE": [-8.1, -8.1, 1.0, 0.0, 0.0, 1.4]}, "relaxation_volume_Å3": {"PBEsol": -3.6, "RPBE": -3.5}}, "hop": {"largest_moves_between_its_ends": "Mo by (2.0, 2.0, 0.0) Å", "barrier_eV": {"PBEsol": 2.74, "RPBE": 2.38}, "migration_dipole_eV": {"PBEsol": [2.6, 2.6, 13.3, 0.0, 0.0, 1.4], "RPBE": [2.8, 2.8, 11.8, 0.0, 0.0, 1.4]}, "migration_volume_Å3": {"PBEsol": 3.4, "RPBE": 4.0}, "slopes_of_the_barrier": {"meV_per_%_of_biaxial_strain": {"(1 1 1), (1 1 -1)": {"PBEsol": -28, "RPBE": -22}, "(1 -1 -1), (1 -1 1)": {"PBEsol": -68, "RPBE": -64}}, "meV_per_%_of_strain_under_uniaxial_stress": {"[1 0 0], [0 1 0]": {"PBEsol": 40, "RPBE": 33}, "[0 0 1]": {"PBEsol": -111, "RPBE": -95}}}, "classical_rates_with_an_assumed_prefactor_of_1e13_per_s": {"at_400_°C": {"log10_of_hops_per_s": {"PBEsol": -7.5, "RPBE": -4.8}, "factor_at_1_GPa_of_pressure": {"PBEsol": 0.69, "RPBE": 0.65}, "range_of_the_methods_in_decades": 2.7}}}, "agreement_of_the_methods": "Each of the defect's volumes and slopes has 2 methods. Of the 7 that aren't close to zero, they agree on every sign, and their range is a median 15% of the largest size.", "series_in_PBEsol": {"hydrostatic_pressure": {"volume_change_%": [-1.5, 0.0, 1.5], "pressure_GPa": [4.5, 0.0, -4.13], "lowest_form": {"mean_distance_from_Mo_to_its_12_nearest_Pt_Å": [2.712, 2.724, 2.735], "mean_distance_from_an_empty_site_of_Pt_to_its_neighbours_Å": [2.684, 2.699, 2.715]}, "saddle": {"mean_distance_from_Mo_to_its_4_nearest_Pt_Å": [2.498, 2.509, 2.52], "mean_distance_from_an_empty_site_of_Pt_to_its_neighbours_less_any_that_has_left_its_site_Å": [2.729, 2.743, 2.757]}, "barrier_eV": [2.833, 2.739, 2.648]}, "biaxial_strain_on_(1 1 1)_unless_another_is_named": {"strain_%": [-2.0, -1.0, 0.0, 1.0, 2.0], "stress_GPa": [-8.05, -3.65, 0.0, 3.17, 6.1], "volume_change_per_unit_strain": 0.78, "lowest_form": {"mean_distance_from_Mo_to_its_12_nearest_Pt_Å": [2.711, 2.717, 2.724, 2.73, 2.735], "mean_distance_from_an_empty_site_of_Pt_to_its_neighbours_Å": [2.683, 2.691, 2.699, 2.707, 2.715]}, "saddle": {"plane": ["(1 1 1)", "(1 1 1)", null, "(1 -1 -1)", "(1 -1 -1)"], "mean_distance_from_Mo_to_its_4_nearest_Pt_Å": [2.502, 2.504, 2.509, 2.516, 2.525], "mean_distance_from_an_empty_site_of_Pt_to_its_neighbours_less_any_that_has_left_its_site_Å": [2.729, 2.736, 2.743, 2.75, 2.757]}, "barrier_eV": [2.7, 2.746, 2.739, 2.656, 2.545]}, "uniaxial_stress_along_[1 0 0]_unless_another_is_named": {"strain_%": [-1.0, 0.0, 1.0], "stress_GPa": [-1.44, 0.0, 1.56], "volume_change_per_unit_strain": 0.17, "lowest_form": {"direction": ["[1 0 0]", null, "[0 1 0]"], "mean_distance_from_Mo_to_its_12_nearest_Pt_Å": [2.722, 2.724, 2.725], "mean_distance_from_an_empty_site_of_Pt_to_its_neighbours_Å": [2.697, 2.699, 2.701]}, "saddle": {"direction": ["[1 0 0]", null, "[0 0 1]"], "mean_distance_from_Mo_to_its_4_nearest_Pt_Å": [2.511, 2.509, 2.517], "mean_distance_from_an_empty_site_of_Pt_to_its_neighbours_less_any_that_has_left_its_site_Å": [2.742, 2.743, 2.745]}, "barrier_eV": [2.7, 2.739, 2.628]}}, "run_times": ["PBEsol relaxation and search for lower states of the perfect supercell, in the DFT code (108 atoms): 98 s on 32 vCPUs (AMD EPYC).", "PBEsol relaxation and search for lower states, in the DFT code (107 atoms): 587 s on 32 vCPUs (Intel Xeon).", "PBEsol relaxations and searches for lower states under strain of the perfect supercell, in the DFT code, 6 runs (108 atoms): 255 to 573 s each on 32 vCPUs (AMD EPYC, AMD EPYC 9755).", "PBEsol relaxations and searches for lower states under strain, in the DFT code, 3 runs (107 atoms): 586 to 2,208 s each on 32 vCPUs (AMD EPYC).", "PBEsol saddle search, in the DFT code (107 atoms): 1,407 s on 32 vCPUs (Intel Xeon).", "PBEsol saddle search and search for lower states, in the DFT code (107 atoms): 589 s on 32 vCPUs (AMD EPYC).", "PBEsol saddle searches and searches for lower states under strain, in the DFT code, 3 runs (107 atoms): 1,164 to 5,555 s each on 32 vCPUs (AMD EPYC, Intel Xeon).", "r²SCAN relaxation and search for lower states of the perfect supercell, in the DFT code (108 atoms): 297 s on 32 vCPUs (AMD EPYC).", "r²SCAN relaxation and search for lower states, in the DFT code (107 atoms): 5,017 s on 32 vCPUs (Intel Xeon).", "r²SCAN saddle search and search for lower states, in the DFT code (107 atoms): 944 s on 32 vCPUs (AMD EPYC).", "RPBE relaxation and search for lower states of the perfect supercell, in the DFT code (108 atoms): 120 s on 32 vCPUs (AMD EPYC).", "RPBE relaxation and search for lower states, in the DFT code (107 atoms): 2,218 s on 32 vCPUs (AMD EPYC).", "RPBE saddle search and search for lower states, in the DFT code (107 atoms): 579 s on 32 vCPUs (AMD EPYC)."]}